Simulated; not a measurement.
{"formula": "Nb4ZnGe", "space_group": "P4/mcc", "property": "Bader charges", "method": {"name": "r²SCAN, with Bader's analysis of the density", "program": "our DFT code", "known_error": "In our tests on over 100 crystals, our DFT code's and VASP's mean charges of an element differed by 0.01 e in the median, and by about 0.3 e at most, in perchlorates, where our DFT code's match a calculation with all the electrons."}, "notes": ["A Bader charge is not an oxidation state: in a salt it's usually smaller, and in an alloy it also counts how the atoms share the space.", "Our own script averages the atoms' charges, and gives any maximum of the density on a bond between two like atoms of a non-metal or metalloid to those atoms.", "Electrons between the atoms, as in an electride, count as an atom's unless the density has a maximum there."], "values": {"mean_charges_e": {"Nb": 0.58, "Zn": -1.06, "Ge": -1.25}, "mean_basin_volumes_Å3": {"Nb": 17.0, "Zn": 15.7, "Ge": 17.6}}, "structure": {"cell": {"a": 6.242, "c": 5.193}, "sites": [["Nb", "8m", 0.1555, 0.3437, 0], ["Zn", "2a", 0, 0, 0.25], ["Ge", "2c", 0.5, 0.5, 0.25]], "relaxed_in": "r²SCAN", "starting_structure": "a calculated one from the Alexandria database"}, "ground_state": {"method": "r²SCAN", "program": "our DFT code", "energy_above_hull_meV_per_atom": 74, "magnetic_order": "none"}, "run_times": {"this_property": ["Our DFT code, r²SCAN single point with Bader charges (12 atoms, 432 k-points): 23 s on 4 vCPUs (AMD EPYC)."]}}